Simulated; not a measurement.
{"formula": "CuAu6Zn5", "space_group": "Cmmm", "property": "orbital make-up of the electronic states", "method": {"name": "r²SCAN, with Löwdin's projections of the states", "program": "our DFT code", "known_error": "In our tests on 61 crystals, our DFT code and VASP agreed within 0.05 eV on a centre and 1 point on a share nine times in ten, but another choice of orbitals often changes a share by 10 to 60% of itself, and typically moves a centre by 0.1 eV, or by 0.3 for an early metal's d and 0.7 for a metal's p."}, "notes": ["Our DFT code projects the states on free atoms' orbitals, made orthogonal by Löwdin's method, and our own script averages over energy, so counts and shares are approximate.", "A shell's centre is the mean energy of the middle 80% of its filled states, over all its element's atoms, and its marks are the means around their 10% and 90% points. Its count includes its share of the bonds, so a formally empty shell has one too.", "In our tests against measurement (in arXiv:1505.05245 and arXiv:2007.11150), r²SCAN put the d states of Zn and Cd 1.6 to 3.2 eV too high.", "Energies are from the Fermi level, and states are counted down to −12 eV, or −17 for Zn 3d. A shell may have gaps between its marks, so its centre is a mean and needn't be a level. Weight in a distant band can pull a mark far out, and the centre too.", "Densities of states are of both spins, and are converged to about 5%, except beside narrow peaks and in dips. Those at the Fermi level are averaged over about 0.1 eV, so beside a steep edge they take in its tail.", "These states are calculated without spin–orbit coupling, which would split Au 5d."], "caution": "Some of these results are doubtful; see the notes after them.", "values": {"filled_shells": {"Cu 3d": {"electrons_per_atom": 9.8, "centre_eV": -2.6, "lower_mark_eV": -4.5, "upper_mark_eV": -1.9}, "Au 5d": {"electrons_per_atom": 9.8, "centre_eV": -5.08, "lower_mark_eV": -7.1, "upper_mark_eV": -3.5}, "Zn 3d": {"electrons_per_atom": 10.0, "centre_eV": -7.88, "lower_mark_eV": -8.3, "upper_mark_eV": -6.7}}, "states_at_the_fermi_level_per_eV_per_atom": 0.23, "mean_states_per_eV_per_atom_in_ranges_from_the_fermi_level": {"−1.5 to 0 eV": 0.28, "−0.3 to 0 eV": 0.25, "0 to 0.3 eV": 0.23, "0 to 1.5 eV": 0.22}, "shares_at_the_fermi_level_percent": {"Au 5d": 12, "Cu 3d": 3, "Zn 3d": 1, "the rest": 84}, "states_at_the_fermi_level_per_eV_per_atom_of_its_element": {"Cu 3d": 0.088, "Au 5d": 0.056, "Zn 3d": 0.005}}, "structure": {"cell": {"a": 4.428, "b": 13.31, "c": 6.274}, "sites": [["Cu", "2a", 0, 0, 0], ["Au", "4l", 0, 0.5, 0.2517], ["Au", "8n", 0, 0.1661, 0.2473], ["Zn", "2d", 0, 0, 0.5], ["Zn", "4i", 0, 0.3365, 0], ["Zn", "4j", 0, 0.3316, 0.5]], "relaxed_in": "r²SCAN", "starting_structure": "a calculated one from the Alexandria database"}, "ground_state": {"method": "r²SCAN", "program": "our DFT code", "energy_above_hull_meV_per_atom": 5, "magnetic_order": "none"}, "notes_on_the_results": {"notes": ["Within 1.5 eV of the Fermi level the density of states, per eV and atom and averaged over about 0.1 eV, is highest (0.34) at the lower end of that range. Within 1.5 eV of the Fermi level it is lowest (0.19) at +1.15 eV.", "The rest of the states lies in shells that aren't named, such as most elements' outer s, or in no orbital, as between the atoms. At the Fermi level it is so large that the named shells are a poor description. Most metals' empty p shells aren't projected on, so their neighbours' counts and shares take in part of that weight."]}, "run_times": {"this_property": ["Our DFT code, r²SCAN single point with density of states (12 atoms, 486 k-points, 2,816-point k-mesh for the density of states): 49 s on 16 vCPUs (AMD EPYC)."]}}